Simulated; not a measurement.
{"formula": "Ti6Al2Ge", "space_group": "P-62m", "property": "plasma frequency and Fermi velocity", "method": {"name": "r²SCAN", "program": "The DFT code and BoltzTraP2 26.3.1", "known_error": "In our tests on 28 metals, its plasma frequencies missed the measured ones by 13% in the median and were mostly too high, most of all in the magnets Fe and FeSn, at 1.7 and 2.6 times the measured."}, "notes": ["BoltzTraP2 interpolated the bands from 308 irreducible k-points. The sums over the Fermi surface are at 300 K, without spin–orbit coupling. The plasma frequency is Drude's, unscreened. All electrons are taken to have one mean free path λ, which isn't calculated. Correlations that make electrons heavier are left out.", "These are the figures of the magnetic order that is given, and can change much with that order.", "The remaining notes are on the crystal's structure and ground state.", "r²SCAN can give a metal moments that are too large, or that the real one lacks, and can choose the wrong order."], "caution": "The crystal's structure or ground state is in some doubt; see the notes after the results.", "structure": {"cell": {"a": 7.289, "c": 3.28}, "sites": [["Ti", "3f", 0.2698, 0, 0], ["Ti", "3g", 0.6094, 0, 0.5], ["Al", "2c", "1/3", "2/3", 0], ["Ge", "1b", 0, 0, 0.5]], "relaxed_in": "r²SCAN", "starting_structure": "a calculated one from the Alexandria database"}, "values": {"plasma_frequency_eV": 2.46, "rms_fermi_velocity_1e5_m_per_s": 2.2, "resistivity_times_mean_free_path_1e-16_ohm_m2": 19.9, "lowest_plasma_frequency_eV": 1.38, "highest_plasma_frequency_eV": 3.79, "resistivity_times_mean_free_path_along_best_axis_1e-16_ohm_m2": 8.86, "resistivity_times_mean_free_path_along_worst_axis_1e-16_ohm_m2": 52.4}, "ground_state": {"method": "r²SCAN", "program": "dft", "energy_above_hull_meV_per_atom": 51, "magnetic_order": "antiferromagnetic"}, "notes_on_the_results": {"notes": ["The plasma frequency is 1.38 eV in the ab plane and 3.79 along c, with a root mean square of 2.46. On their own k-mesh, these sums have 0.81 states per eV and atom at the Fermi level.", "The resistivity times λ is 52.4 × 10⁻¹⁶ Ω m² in the ab plane and 8.86 along c, with a harmonic mean of 19.9.", "The remaining notes are on the crystal's structure and ground state.", "In its magnetic order, a distortion strains the crystal by up to 0.3%, which is averaged out in the structure that is given."]}, "run_times": {"this_property": ["r²SCAN single point with band energies, 5 runs (18 atoms, 512 k-points, spin-polarised): from 1.8 min (bands at 48 k-points) to 2.9 min (bands at 320 k-points) on 16 vCPUs, summing to 12 min.", "BoltzTraP2, band interpolation and Boltzmann transport, 3 runs (18 atoms, 20 bands): from 6 s (48 irreducible k-points) to 7 s (308 irreducible k-points) on 4 vCPUs (AMD EPYC), summing to 19 s.", "Together these used 3.3 vCPU-hours."]}}